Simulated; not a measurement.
{"formula": "Sc6Rh5Ga", "space_group": "Immm", "property": "electric field gradients and quadrupole couplings", "method": {"name": "r²SCAN", "program": "dft", "known_error": "In our tests on 74 crystals, 83 quadrupole couplings of various elements lay typically 10% from the measured ones, and within 25% four times in five, though small ones can be far off."}, "notes": ["The gradients are for atoms at rest. Vzz is the tensor's principal value of largest size. A coupling is the size of eQVzz/h, for the isotope's tabulated quadrupole moment Q (Stone, IAEA, INDC(NDS)-0833, 2021). A site's number counts its element's sites in the structure's order."], "caution": "Some of these results are doubtful; see the notes after them.", "values": {"sites": {"Sc1": {"Vzz_1e21_V_per_m2": 0.94, "asymmetry": 0.94, "isotope": "45Sc", "quadrupole_coupling_size_MHz": 4.98, "highest_NQR_line_MHz": 0.967}, "Sc2": {"Vzz_1e21_V_per_m2": 0.99, "asymmetry": 0.02, "isotope": "45Sc", "quadrupole_coupling_size_MHz": 5.25, "highest_NQR_line_MHz": 1.12}, "Rh1": {"Vzz_1e21_V_per_m2": 1.17, "asymmetry": 0.76}, "Rh2": {"Vzz_1e21_V_per_m2": 0.3, "asymmetry": 0.95}, "Rh3": {"Vzz_1e21_V_per_m2": 0.79, "asymmetry": 0.78}, "Ga": {"Vzz_1e21_V_per_m2": -0.63, "asymmetry": 0.86, "Vzz_axis": "along b", "isotope": "69Ga", "quadrupole_coupling_size_MHz": 2.6, "highest_NQR_line_MHz": 1.45}}}, "structure": {"cell": {"a": 4.569, "b": 6.463, "c": 13.758}, "sites": [["Sc", "4g", 0, 0.2431, 0], ["Sc", "8l", 0, 0.2529, 0.3309], ["Rh", "2b", 0, 0.5, 0.5], ["Rh", "4i", 0, 0, 0.1669], ["Rh", "4j", 0.5, 0, 0.3341], ["Ga", "2c", 0.5, 0.5, 0]], "relaxed_in": "r²SCAN", "starting_structure": "a calculated one from the Alexandria database"}, "ground_state": {"method": "r²SCAN", "program": "dft", "energy_above_hull_meV_per_atom": 38, "magnetic_order": "none"}, "notes_on_the_results": {"notes": ["At Ga, a coarser mesh of k-points changes the gradient by 12%.", "By Löwdin's projections, Ga's p orbital along the axis of Vzz holds 0.94 electrons, and the two across it 0.93 each on average. These counts move charge from anions to cations, so they compare only between sites with like neighbours, and to about 0.03 electron. In our tests an imbalance of under 0.2 electron followed the gradient poorly.", "At Sc1, Sc2, Rh1, Rh2 and Rh3, a coarser mesh of k-points may change the gradient by up to a quarter, or by 0.04 × 10²¹ V/m² where it is small.", "Where the asymmetry is near 1, Vzz's sign and axis say little."]}, "run_times": {"this_property": ["r²SCAN single point with electric field gradients, 2 runs (12 atoms): 9 s (480 k-points) and 15 s (960 k-points) on 16 vCPUs (AMD EPYC).", "r²SCAN single point (12 atoms, 480 k-points): 13 s on 16 vCPUs (AMD EPYC).", "Together these used 9.9 vCPU-minutes."]}}